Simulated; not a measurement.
{"formula": "BaCaO2", "space_group": "Pnma", "property": "point defect", "of": {"defect": "Ca vacancy"}, "method": {"name": "r²SCAN supercell at one k-point, searched from several starting structures in PBEsol, corrected for its size, and set against HSE06's band edges", "program": "VASP 6.6.1, with our DFT code for the band edges and the permittivity, and pydefect 0.10.1 for the correction", "known_error": "This sort of defect wasn't checked systematically, but donors' levels deeper than 0.1 eV were 0.4 eV from measured ones on average, and anion vacancies' 0.6 eV, and localised holes were up to 0.8 eV too deep; formation energies were 0.5 eV off for Schottky and Frenkel pairs, nearly all in halides, and a like calculation of neutral oxygen vacancies was 0.8 eV off."}, "notes": ["Charges from +2 to −2 were calculated, in a supercell of 64 atoms whose images lie 9.7 Å apart. There, at one mean-value k-point, away from Γ, VASP relaxed 34 defect structures with PBEsol, and then, with r²SCAN, the best at each charge that the defect held. A relaxation stops, often at its first step in the second functional, once it is predicted to gain under 4 meV more in the first or 8 meV in the second, and that gain is counted. One that runs out of steps may have up to 50 meV left. The size correction (after Kumagai and Oba) uses a static permittivity of 15.0 to 18.8 by axis.", "At a charge of 0 or above, the vacancy's holes can bond the anions around it in many ways. So further starting structures brought those anions together, or moved one towards the empty site. The most promising new structures, if any, were also relaxed in r²SCAN, and count where it finds them clearly lower. A still lower one isn't ruled out.", "The remaining notes are on the crystal's structure and ground state.", "The gap in r²SCAN is typically 20 to 30% too narrow, by our tests."], "caution": "Some of these results are doubtful; see the notes after them.", "structure": {"cell": {"a": 6.256, "b": 3.713, "c": 12.127}, "sites": [["Ba", "4c", 0.0896, 0.25, 0.1421], ["Ca", "4c", 0.413, 0.25, 0.8926], ["O", "4c", 0.1561, 0.25, 0.752], ["O", "4c", 0.2158, 0.25, 0.4817]], "relaxed_in": "r²SCAN", "starting_structure": "a calculated one from the Materials Project"}, "values": {"host_band_gap_eV": 4.27, "stable_charges": [1, 0, -1, -2], "further_charges_may_be_stable": true, "transition_levels": [{"charges": "+1/0", "above_valence_band_eV": 0.24, "below_conduction_band_eV": 4.02}, {"charges": "0/-1", "above_valence_band_eV": null, "below_conduction_band_eV": null}, {"charges": "-1/-2", "above_valence_band_eV": 1.15, "below_conduction_band_eV": 3.12, "kind": "hole localised at the defect"}], "formation_energy_with_fermi_level_at_valence_band_top_eV": {"+1": 2.75, "0": 3.0, "-1": 3.25, "-2": 4.4}, "formation_energy_with_fermi_level_in_mid_gap_eV": 0.14, "growth_for_these_energies": {"favours_the_defect": "most", "chemical_potentials_from_elements_at_0_K_eV": {"Ca": -5.34}, "in_equilibrium_with": ["the phases into which the crystal would decompose, in its place", "O₂ gas at 1000 K and 1 bar", "solid CaO from the Materials Project"]}, "opposite_growth": {"chemical_potentials_from_elements_at_0_K_eV": {"Ca": -0.98}, "in_equilibrium_with": ["the phases into which the crystal would decompose, in its place", "solid BaO from the Materials Project", "solid CaO from the Materials Project", "solid Ba₂O from our own calculations"], "adds_to_formation_energy_eV": 4.36}, "unpaired_electrons": {"+1": 1, "0": 0, "-1": 1, "-2": 0}, "capture_of_a_carrier": {"charge_before": -1, "captures": "electron", "zero_phonon_line_eV": 3.12, "relaxation_energy_eV": 0.96, "mean_phonon_energy_meV": 42, "huang_rhys_factor": 22.8, "classical_barrier_to_nonradiative_capture_eV": 1.21, "emission_peak_if_radiative_eV": 2.16, "emission_width_at_300_K_eV": 0.58}}, "ground_state": {"method": "r²SCAN", "program": "our DFT code", "energy_above_hull_meV_per_atom": 59, "magnetic_order": "none"}, "notes_on_the_results": {"notes": ["Aligned by the mean electrostatic potential, HSE06's valence-band top lies 0.72 eV below r²SCAN's, and its conduction-band bottom 0.33 eV above r²SCAN's, whose gap is 3.22 eV with the supercell's settings. Unless it is said below, a deep level stays put while those edges move, so its depth changes by that edge's shift.", "The level (0/−1) isn't settled, since if the localised hole comes out too deep, it comes out too near the valence band. The crossing (0/−2) doesn't depend on that, and lies 0.70 eV above the valence-band top. At the level (−1/−2) the hole is localised on a pair of O that were 3.05 Å apart. Its energy is taken from the orbital that it empties, in the distorted cell with that orbital filled, since r²SCAN would spread it out, and moves with the valence-band top from r²SCAN to HSE06.", "At a charge of −2, its 5 nearest O (at first 2.29 to 2.43 Å away) move about 0.25 Å outwards. At a charge of 0, one O atom nearby moves 1.6 Å, and then has 1 O at 1.51 Å. At a charge of +1, with one unpaired electron and 75% of the atoms' spin on two O, one O atom nearby moves 3.0 Å, into the empty site, and then has 1 O at 1.43 Å. At a charge of −1 the defect has the localised hole. It is shared by two O, which close from 3.05 to 2.70 Å and hold 54% and 31% of its orbital.", "These energies put the crystal 59 meV per atom above its competing phases of other formulas, so it is taken as level with them, which narrows the chemical potentials' range or fixes them.", "At a charge of −1 the defect can capture an electron from the conduction-band bottom, which frees 3.12 eV. The atoms then move, by 2.9 amu^½ Å in mass-weighted distance, and give 0.96 eV to phonons, so the emission peaks at 2.16 eV. Of that relaxation, 0.31 eV is the correction for the cell's size, mostly for the ions' polarisation beyond it. The motion and its forces are only those within the cell. By the forces that set off that motion, the phonons' mean energy is 42 meV, and so the Huang–Rhys factor is 23. That makes the band 0.47 eV wide at half its height in the cold, and 0.58 eV at 300 K. The two states' parabolas cross 1.2 eV up, which is the classical barrier to capture without light. Any error in HSE06's gap passes into these energies. Stiff modes rule the phonons' mean energy, so the Huang–Rhys factor is a lower bound. In our tests in GaN, this method's emission peaks were 0.15 to 0.9 eV too low.", "These further numbers aren't settled. A state at a charge of +2 isn't counted, since this method can't put a further, loosely held hole on the same footing as the trapped first one. If it is counted, then by r²SCAN's own states, at +2, +1, 0 and −2, without the trapped one, (+2/+1) lies 0.16 eV above the valence-band top.", "By this method a hole also traps itself in the perfect crystal, by 0.44 eV, so no more than the rest of its depth binds it to the defect.", "These numbers aren't settled, and are only for information. Counted from the valence-band top, the runs put the level (0/−1) at 0.26 eV.", "O₂ is taken as no richer than at 1000 K and 1 bar, and all else is at 0 K. With the Fermi level less than 2.07 eV below the conduction-band bottom its energy is below zero, so it would form until it had pushed the Fermi level back. No growth is in equilibrium with so unstable a crystal. Its own atoms' chemical potentials are on average 0.06 eV higher than those that are used, and one element's may be many times that, which would shift the formation energies, but not the levels.", "The level (+1/0) lies inside r²SCAN's own valence band, and would leave the gap if it moved with that edge to HSE06's. By this method, the last hole at a charge of +1 is bound hardly more deeply, if at all, than one that traps itself in the perfect crystal, which gains 0.44 eV with its self-interaction avoided. So it may belong or pass to the host, and that charge may not be stable. The charge 0 is stable by only 0.01 eV, which is within this method's error, so it may not be stable at all. Only the nearest neighbours are listed, so longer bonds may be left out. HSE06 often makes so wide a gap too narrow, by a few tenths of an eV or, in the widest, by over 2 eV, so levels may lie further from one edge or both than is given, and one just inside the true gap may be missed. The edges' error also passes into the formation energies of charged states, and of those with a shallow or localised carrier."]}, "run_times": {"this_property": ["Our DFT code, r²SCAN single point (16 atoms, 30 k-points): 11 s on 4 vCPUs (AMD EPYC).", "Our DFT code, HSE06 single point with band energies (16 atoms, 30 k-points, bands at 1 k-point): 40 s on 16 vCPUs (AMD EPYC).", "Our DFT code, r²SCAN single point with band energies (16 atoms, 64 k-points, bands at 4 k-points): 14 s on 4 vCPUs (AMD EPYC).", "Our DFT code, r²SCAN DFPT Γ-point phonons, permittivity and Born charges with their ground state (16 atoms, 30 k-points, further k-points of its own for the field's response): 34 s on 16 vCPUs (AMD EPYC).", "pydefect, finite-size charge corrections, 35 runs: 2 to 9 s each on 4 vCPUs (AMD EPYC), summing to 2.0 min.", "Its runs, timed or not, include those on the perfect crystal, and any on an element, but not those behind its hull of competing phases."]}}